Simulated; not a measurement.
{"formula": "Pd7Cu2Au3", "space_group": "Fmmm", "property": "Bader charges", "method": {"name": "r²SCAN, with Bader's analysis of the density", "program": "our DFT code", "known_error": "In our tests on over 100 crystals, our DFT code's and VASP's mean charges of an element differed by 0.01 e in the median, and by about 0.3 e at most, in perchlorates, where our DFT code's match a calculation with all the electrons."}, "notes": ["Sites are numbered by element in the order of the structure's list, and are given only where an element's atoms differ by 0.05 e or more.", "A Bader charge is not an oxidation state: in a salt it's usually smaller, and in an alloy it also counts how the atoms share the space.", "Our own script averages the atoms' charges, and gives any maximum of the density on a bond between two like atoms of a non-metal or metalloid to those atoms.", "Electrons between the atoms, as in an electride, count as an atom's unless the density has a maximum there.", "The values leave out spin–orbit coupling."], "structure": {"cell": {"a": 5.494, "b": 7.981, "c": 16.474}, "sites": [["Pd", "4a", 0, 0, 0], ["Pd", "8f", 0.25, 0.25, 0.25], ["Pd", "16j", 0.25, 0.25, 0.0852], ["Cu", "8i", 0, 0, 0.3338], ["Au", "4b", 0, 0, 0.5], ["Au", "8i", 0, 0, 0.1695]], "relaxed_in": "r²SCAN", "starting_structure": "a calculated one from the Alexandria database"}, "values": {"mean_charges_e": {"Pd": -0.01, "Cu": 0.38, "Au": -0.22}, "charges_of_unlike_sites_e": {"Pd1": 0.04, "Pd2": -0.04, "Pd3": -0.01}, "mean_basin_volumes_Å3": {"Pd": 15.1, "Cu": 11.2, "Au": 17.4}}, "ground_state": {"method": "r²SCAN", "program": "our DFT code", "energy_above_hull_meV_per_atom": 11, "magnetic_order": "none"}, "run_times": {"this_property": ["Our DFT code, r²SCAN single point with Bader charges (12 atoms, 495 k-points): 67 s on 4 vCPUs (AMD EPYC)."]}}